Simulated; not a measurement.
{"pair": "Xe–W", "atomic_numbers": [54, 74], "series": ["Short-range repulsion between Xe and another atom", "Short-range repulsion between W and another atom"], "about": "The energy of two neutral atoms as they're pushed together, over that of the separate atoms in the same method. It sets how an ion scatters and slows in plasma etching, sputtering and implantation. Each value is that of the lowest electronic state found with the nuclei at rest. A real collision can be too fast to stay in that state, and can eject electrons, and in a solid the neighbours change the last few eV.", "method": "All-electron calculations in PySCF, spin-unrestricted, with scalar relativity (spin-free X2C), Gaussian nuclei, density fitting and no spin–orbit coupling. The basis is Dyall's uncontracted all-electron triple-zeta one, to which we added even-tempered diffuse functions, and d and f functions in its gaps. It has no counterpoise correction. Of the functionals, r²SCAN is the main one, and only ωB97M-V has a term for dispersion.", "search": "At each distance r²SCAN searched the spins and the numbers of filled σ, π, δ and φ orbitals, in the like double-zeta basis, with real orbitals and the symmetry C2v. It moved one electron at a time, tried the neighbouring distances' configurations and orbitals, and tried opposite spins on the two atoms. The other methods ranked up to twelve of its configurations within 2 eV of its lowest, in that basis. Its own lowest few and each of theirs were then run in the triple-zeta basis, where each method gives its lowest. They all start from r²SCAN's orbitals, so they can miss a state that it puts higher or lacks, as where Hartree–Fock would part the two spins further, or slide into another of the same symmetry. No solution's stability was tested, so one may be a saddle point, and too high. For each free atom, up to eight within 2 eV were run in every method. A d-block atom was also run from every high-spin filling of its s and d orbitals, and of their hybrids. Under about 100 eV, Hartree–Fock then made a like search of its own for the pair, and gives the lower of its two results. MP2 and CCSD(T) weren't run on that search's states.", "correlated_methods": "CCSD(T) is unrestricted MP2 in the triple-zeta basis, plus the difference between CCSD(T) and MP2 in the double-zeta one, without its highest empty orbitals. For the pair it's the lowest over the configurations that are lowest in r²SCAN, ωB97M-V or MP2. A run with an amplitude over 0.6 has broken down, and isn't counted, for the pair or for an atom. CCSD(T) also needs the same Hartree–Fock determinant in both bases. So under 100 eV it isn't given where a jump in the difference between their MP2 correlation energies suggests otherwise, as at about 0.2% of points. MP2 and CCSD(T) correlate the outer 46 of the 128 electrons, and are given only at distances where a gap still lies between those and the rest. In MP2 tests of four heavy pairs that freeze shallow shells, that raised the repulsion by up to 4% at 20 to 110 eV, and by up to 16% at a few eV.", "formulas": "ZBL, Kr–C and Molière aren't calculations of this pair. They're the general screened Coulomb formulas that simulators of sputtering and implantation use, with the last two on Firsov's screening length, as in SDTrimSP's manual (Mutzke et al., report IPP 2019-02).", "numerical_checks": "A sample of 89 pairs was searched again, about twice as widely. Atoms with open d shells are the hardest to search, and there is one such atom in 39 of those pairs, and two in 14. Of the sample's 1845 distances, the second search was over 0.05 eV lower at 5 (at worst by 0.08 eV, for Mg–La at 2.2 Å, or 4% of its energy of 2.11 eV), and the first at 4 (at worst by 0.12 eV, for Br–Zr at 2 Å, or 7.1% of its energy of -1.67 eV). At 24 test geometries of 12 pairs, a much finer grid, exact integrals on the same density, and dropping fewer nearly dependent functions each moved r²SCAN's repulsion by at most 0.004 eV, and at most 0.7%.", "lab_check": "This sort of pair hasn't been checked against measurements, which we have only for pairs of noble gases. Pairs of noble gases missed our check against 26 curves of 14 pairs, which were fitted to the scattering of fast beams between 1954 and 1974, and mostly come from one review (Leonas, Sov. Phys. Usp. 15, 266 (1973)). At the middles of those curves, from 0.4 to 78 eV, r²SCAN's closest approach is off by a mean 5.4% (the mark was 5%, the signed mean is +3.7% and the worst 13%), CCSD(T)'s by 5.4% and the ZBL formula's by 9.7%. In its changes between pairs, of a mean 0.61 Å, r²SCAN is off by 21% (the mark was a third), with the right sign in 219 of the 222 over 0.1 Å.", "doubts": ["All the methods lack spin–orbit coupling, which is strong in W. In rough tests of six pairs with W, Pt, Pb or Bi (smeared r²SCAN without spin, in the double-zeta basis), it raised the repulsion by 8 to 48% at 2 to 5 eV, and moved it by up to 5% near 35 eV, and by at most 0.6% over 200 eV. So the last few eV are probably too low, and the free atom's spin needn't be the real one's.", "Some of these results are doubtful; see the notes after them."], "free_atoms_in_r²SCAN": {"Xe": {"spin": 0, "highest_filled_level_eV": -8.59}, "W": {"spin": 6, "highest_filled_level_eV": -4.3}}, "energies_eV": [{"distance_Å": 0.4, "r²SCAN": 8534.9, "LDA": 8513.0, "PBE0": 8529.4, "ωB97M-V": 8534.0, "Hartree–Fock": 8543.8, "ZBL": 9533.5, "Kr–C": 8280.5, "Molière": 10053.7}, {"distance_Å": 0.45, "r²SCAN": 5908.7, "LDA": 5891.0, "PBE0": 5905.3, "ωB97M-V": 5909.2, "Hartree–Fock": 5918.7, "ZBL": 6710.7, "Kr–C": 5753.3, "Molière": 7256.0}, {"distance_Å": 0.5, "r²SCAN": 4231.0, "LDA": 4216.7, "PBE0": 4228.9, "ωB97M-V": 4232.1, "Hartree–Fock": 4241.4, "ZBL": 4832.5, "Kr–C": 4088.5, "Molière": 5315.4}, {"distance_Å": 0.6, "r²SCAN": 2329.7, "LDA": 2318.4, "PBE0": 2329.0, "ωB97M-V": 2331.5, "Hartree–Fock": 2342.8, "MP2": 2330.5, "CCSD(T)": 2333.7, "ZBL": 2641.8, "Kr–C": 2177.7, "Molière": 2944.8}, {"distance_Å": 0.7, "r²SCAN": 1341.1, "LDA": 1331.6, "PBE0": 1341.0, "ωB97M-V": 1342.8, "Hartree–Fock": 1354.5, "MP2": 1339.2, "CCSD(T)": 1343.7, "ZBL": 1522.6, "Kr–C": 1223.0, "Molière": 1681.0}, {"distance_Å": 0.8, "r²SCAN": 798.4, "LDA": 790.7, "PBE0": 798.6, "ωB97M-V": 799.8, "Hartree–Fock": 810.9, "MP2": 796.3, "CCSD(T)": 800.4, "ZBL": 913.1, "Kr–C": 713.1, "Molière": 980.1}, {"distance_Å": 0.9, "r²SCAN": 498.0, "LDA": 491.5, "PBE0": 498.3, "ωB97M-V": 499.1, "Hartree–Fock": 509.0, "MP2": 496.3, "CCSD(T)": 499.6, "ZBL": 565.2, "Kr–C": 427.1, "Molière": 580.6}, {"distance_Å": 1.0, "r²SCAN": 321.1, "LDA": 315.4, "PBE0": 321.3, "ωB97M-V": 322.0, "Hartree–Fock": 331.0, "MP2": 319.6, "CCSD(T)": 322.4, "ZBL": 359.4, "Kr–C": 260.8, "Molière": 348.2}, {"distance_Å": 1.1, "r²SCAN": 210.9, "LDA": 205.9, "PBE0": 211.1, "ωB97M-V": 211.6, "Hartree–Fock": 219.8, "MP2": 209.4, "CCSD(T)": 211.9, "ZBL": 234.0, "Kr–C": 161.6, "Molière": 211.0}, {"distance_Å": 1.2, "r²SCAN": 141.2, "LDA": 136.9, "PBE0": 141.3, "ωB97M-V": 141.7, "Hartree–Fock": 149.0, "MP2": 139.8, "CCSD(T)": 141.9, "ZBL": 155.7, "Kr–C": 101.3, "Molière": 128.9}, {"distance_Å": 1.3, "r²SCAN": 96.46, "LDA": 92.5, "PBE0": 96.51, "ωB97M-V": 96.96, "Hartree–Fock": 103.0, "MP2": 94.67, "CCSD(T)": 96.76, "ZBL": 105.5, "Kr–C": 64.0, "Molière": 79.3}, {"distance_Å": 1.4, "r²SCAN": 65.91, "LDA": 62.27, "PBE0": 65.9, "ωB97M-V": 66.2, "Hartree–Fock": 71.66, "MP2": 64.07, "CCSD(T)": 65.81, "ZBL": 72.82, "Kr–C": 40.73, "Molière": 49.08}, {"distance_Å": 1.5, "r²SCAN": 44.84, "LDA": 41.95, "PBE0": 44.68, "ωB97M-V": 44.86, "Hartree–Fock": 49.54, "MP2": 43.61, "CCSD(T)": 44.82, "ZBL": 51.04, "Kr–C": 26.08, "Molière": 30.53}, {"distance_Å": 1.6, "r²SCAN": 30.44, "LDA": 27.89, "PBE0": 30.28, "ωB97M-V": 30.39, "Hartree–Fock": 34.62, "MP2": 29.32, "CCSD(T)": 30.34, "ZBL": 36.28, "Kr–C": 16.77, "Molière": 19.07}, {"distance_Å": 1.8, "r²SCAN": 14.1, "LDA": 12.06, "PBE0": 13.95, "ωB97M-V": 13.93, "Hartree–Fock": 17.43, "MP2": 13.15, "CCSD(T)": 13.86, "ZBL": 19.0, "Kr–C": 7.024, "Molière": 7.531}, {"distance_Å": 2.0, "r²SCAN": 6.616, "LDA": 4.968, "PBE0": 6.478, "ωB97M-V": 6.31, "Hartree–Fock": 8.828, "MP2": 6.016, "CCSD(T)": 6.253, "ZBL": 10.34, "Kr–C": 2.98, "Molière": 3.011}, {"distance_Å": 2.2, "r²SCAN": 3.268, "LDA": 1.936, "PBE0": 3.161, "ωB97M-V": 2.846, "Hartree–Fock": 4.479, "MP2": 2.981, "CCSD(T)": 2.89, "ZBL": 5.787, "Kr–C": 1.277, "Molière": 1.216}, {"distance_Å": 2.4, "r²SCAN": 1.454, "LDA": 0.761, "PBE0": 1.466, "ωB97M-V": 1.319, "Hartree–Fock": 2.356, "MP2": 1.273, "CCSD(T)": 1.393, "ZBL": 3.309, "Kr–C": 0.552, "Molière": 0.495}, {"distance_Å": 2.6, "r²SCAN": 0.621, "LDA": 0.148, "PBE0": 0.648, "ωB97M-V": 0.672, "Hartree–Fock": 1.317, "MP2": 0.513, "CCSD(T)": 0.616, "ZBL": 1.922, "Kr–C": 0.24, "Molière": 0.203}, {"distance_Å": 2.8, "r²SCAN": 0.242, "LDA": -0.12, "PBE0": 0.279, "ωB97M-V": 0.299, "Hartree–Fock": 0.791, "MP2": 0.178, "CCSD(T)": 0.248, "ZBL": 1.129, "Kr–C": 0.105, "Molière": 0.084}, {"distance_Å": 3.0, "r²SCAN": 0.072, "LDA": -0.207, "PBE0": 0.112, "ωB97M-V": 0.133, "Hartree–Fock": 0.505, "MP2": 0.027, "CCSD(T)": 0.08, "ZBL": 0.669, "Kr–C": 0.046, "Molière": 0.035}, {"distance_Å": 3.25, "r²SCAN": -0.014, "LDA": -0.214, "PBE0": 0.026, "ωB97M-V": 0.049, "Hartree–Fock": 0.301, "MP2": -0.05, "CCSD(T)": -0.011, "ZBL": 0.352, "Kr–C": 0.017, "Molière": 0.012}], "closest_approach": {"about": "The turning point of a head-on collision with that energy in the centre-of-mass frame, by interpolating each method's energies.", "values": [{"energy_eV": 1, "distance_Å": {"r²SCAN": 2.489, "LDA": 2.346, "PBE0": 2.495, "ωB97M-V": 2.482, "Hartree–Fock": 2.705, "MP2": 2.455, "CCSD(T)": 2.484, "ZBL": 2.846, "Kr–C": 2.258, "Molière": 2.243}, "formulas'_errors_in_%_of_r²SCAN's_distance": {"ZBL": 14.3, "Kr–C": -9.3, "Molière": -9.9}, "of_the_methods_but_Hartree–Fock": {"spread_in_%_of_r²SCAN's_distance": 6.0, "against_ZBL": "all stop the atoms closer together"}}, {"energy_eV": 3, "distance_Å": {"r²SCAN": 2.222, "LDA": 2.107, "PBE0": 2.214, "ωB97M-V": 2.187, "Hartree–Fock": 2.323, "MP2": 2.198, "CCSD(T)": 2.19, "ZBL": 2.436, "Kr–C": 1.998, "Molière": 2.001}, "formulas'_errors_in_%_of_r²SCAN's_distance": {"ZBL": 9.6, "Kr–C": -10.1, "Molière": -10.0}, "of_the_methods_but_Hartree–Fock": {"spread_in_%_of_r²SCAN's_distance": 5.2, "against_ZBL": "all stop the atoms closer together"}}, {"energy_eV": 10, "distance_Å": {"r²SCAN": 1.89, "LDA": 1.843, "PBE0": 1.886, "ωB97M-V": 1.884, "Hartree–Fock": 1.963, "MP2": 1.869, "CCSD(T)": 1.882, "ZBL": 2.011, "Kr–C": 1.718, "Molière": 1.739}, "formulas'_errors_in_%_of_r²SCAN's_distance": {"ZBL": 6.4, "Kr–C": -9.1, "Molière": -8.0}, "of_the_methods_but_Hartree–Fock": {"spread_in_%_of_r²SCAN's_distance": 2.5, "against_ZBL": "all stop the atoms closer together"}}, {"energy_eV": 30, "distance_Å": {"r²SCAN": 1.604, "LDA": 1.582, "PBE0": 1.602, "ωB97M-V": 1.603, "Hartree–Fock": 1.641, "MP2": 1.594, "CCSD(T)": 1.603, "ZBL": 1.657, "Kr–C": 1.468, "Molière": 1.504}, "formulas'_errors_in_%_of_r²SCAN's_distance": {"ZBL": 3.3, "Kr–C": -8.4, "Molière": -6.2}, "of_the_methods_but_Hartree–Fock": {"spread_in_%_of_r²SCAN's_distance": 1.3, "against_ZBL": "all stop the atoms closer together"}}, {"energy_eV": 100, "distance_Å": {"r²SCAN": 1.29, "LDA": 1.28, "PBE0": 1.291, "ωB97M-V": 1.292, "Hartree–Fock": 1.308, "MP2": 1.286, "CCSD(T)": 1.291, "ZBL": 1.314, "Kr–C": 1.203, "Molière": 1.252}, "formulas'_errors_in_%_of_r²SCAN's_distance": {"ZBL": 1.8, "Kr–C": -6.8, "Molière": -3.0}, "of_the_methods_but_Hartree–Fock": {"spread_in_%_of_r²SCAN's_distance": 0.9, "against_ZBL": "all stop the atoms closer together"}}, {"energy_eV": 300, "distance_Å": {"r²SCAN": 1.016, "LDA": 1.012, "PBE0": 1.016, "ωB97M-V": 1.017, "Hartree–Fock": 1.024, "MP2": 1.015, "CCSD(T)": 1.017, "ZBL": 1.041, "Kr–C": 0.971, "Molière": 1.03}, "formulas'_errors_in_%_of_r²SCAN's_distance": {"ZBL": 2.5, "Kr–C": -4.4, "Molière": 1.3}, "of_the_methods_but_Hartree–Fock": {"spread_in_%_of_r²SCAN's_distance": 0.5, "against_ZBL": "all stop the atoms closer together"}}, {"energy_eV": 1000, "distance_Å": {"r²SCAN": 0.756, "LDA": 0.754, "PBE0": 0.756, "ωB97M-V": 0.756, "Hartree–Fock": 0.758, "MP2": 0.755, "CCSD(T)": 0.756, "ZBL": 0.782, "Kr–C": 0.737, "Molière": 0.796}, "formulas'_errors_in_%_of_r²SCAN's_distance": {"ZBL": 3.5, "Kr–C": -2.5, "Molière": 5.4}, "of_the_methods_but_Hartree–Fock": {"spread_in_%_of_r²SCAN's_distance": 0.3, "against_ZBL": "all stop the atoms closer together"}}, {"energy_eV": 3000, "distance_Å": {"r²SCAN": 0.556, "LDA": 0.556, "PBE0": 0.556, "ωB97M-V": 0.556, "Hartree–Fock": 0.557, "ZBL": 0.578, "Kr–C": 0.548, "Molière": 0.597}, "formulas'_errors_in_%_of_r²SCAN's_distance": {"ZBL": 3.9, "Kr–C": -1.5, "Molière": 7.3}, "of_the_methods_but_Hartree–Fock": {"spread_in_%_of_r²SCAN's_distance": 0.1, "against_ZBL": "all stop the atoms closer together"}}]}, "momentum_transfer_cross_section": {"about": "The classical scattering integral of 1 − cos θ over the impact area, at that energy in the centre-of-mass frame, by our own quadrature. A calculated curve counts only where it's positive, so the pair's attraction is left out. The nuclear stopping is the energy that the moving atom loses to one at rest, integrated over the impact area, and so is that area times half its loss in a head-on collision. It's for the elements' mean masses, and leaves out electronic stopping.", "values": [{"energy_eV": 100, "area_Å²": {"r²SCAN": 5.99, "LDA": 5.89, "PBE0": 5.99, "ωB97M-V": 6.0, "Hartree–Fock": 6.18, "MP2": 5.94, "CCSD(T)": 6.0, "ZBL": 6.22, "Kr–C": 5.12, "Molière": 5.48}, "formulas'_errors_in_%_of_r²SCAN's_area": {"ZBL": 3.8, "Kr–C": -14.6, "Molière": -8.6}, "nuclear_stopping": {"Xe on W": {"energy_in_the_laboratory_eV": 171, "eV_Å²": {"r²SCAN": 499.0, "ZBL": 518.0}}, "W on Xe": {"energy_in_the_laboratory_eV": 240, "eV_Å²": {"r²SCAN": 699.0, "ZBL": 725.0}}}}, {"energy_eV": 300, "area_Å²": {"r²SCAN": 3.82, "LDA": 3.78, "PBE0": 3.82, "ωB97M-V": 3.82, "Hartree–Fock": 3.89, "MP2": 3.8, "CCSD(T)": 3.83, "ZBL": 3.97, "Kr–C": 3.42, "Molière": 3.79}, "formulas'_errors_in_%_of_r²SCAN's_area": {"ZBL": 4.0, "Kr–C": -10.4, "Molière": -0.7}, "nuclear_stopping": {"Xe on W": {"energy_in_the_laboratory_eV": 514, "eV_Å²": {"r²SCAN": 954.0, "ZBL": 992.0}}, "W on Xe": {"energy_in_the_laboratory_eV": 720, "eV_Å²": {"r²SCAN": 1340.0, "ZBL": 1390.0}}}}, {"energy_eV": 1000, "area_Å²": {"r²SCAN": 2.16, "LDA": 2.15, "PBE0": 2.16, "ωB97M-V": 2.16, "Hartree–Fock": 2.18, "MP2": 2.16, "CCSD(T)": 2.16, "ZBL": 2.3, "Kr–C": 2.03, "Molière": 2.34}, "formulas'_errors_in_%_of_r²SCAN's_area": {"ZBL": 6.3, "Kr–C": -5.9, "Molière": 8.5}, "nuclear_stopping": {"Xe on W": {"energy_in_the_laboratory_eV": 1714, "eV_Å²": {"r²SCAN": 1800.0, "ZBL": 1910.0}}, "W on Xe": {"energy_in_the_laboratory_eV": 2400, "eV_Å²": {"r²SCAN": 2520.0, "ZBL": 2680.0}}}}, {"energy_eV": 3000, "area_Å²": {"r²SCAN": 1.21, "LDA": 1.21, "PBE0": 1.21, "ωB97M-V": 1.21, "Hartree–Fock": 1.22, "ZBL": 1.3, "Kr–C": 1.16, "Molière": 1.38}, "formulas'_errors_in_%_of_r²SCAN's_area": {"ZBL": 7.4, "Kr–C": -3.8, "Molière": 13.9}, "nuclear_stopping": {"Xe on W": {"energy_in_the_laboratory_eV": 5143, "eV_Å²": {"r²SCAN": 3030.0, "ZBL": 3250.0}}, "W on Xe": {"energy_in_the_laboratory_eV": 7201, "eV_Å²": {"r²SCAN": 4240.0, "ZBL": 4550.0}}}}]}, "electronic_states": {"about": "In r²SCAN. The screening is the energy as a share of the bare nuclei's repulsion. The spin is the excess of electrons with one spin over those with the other, or 2S. Where S² is well over S(S + 1), the determinant mixes several spin states, and its spin needn't be the true ground state's. Other methods' spins are given where their lowest configuration's differs. A dipole is positive if the second atom's end is. The next configuration's energy is over the lowest's, and is given only where one that was run lies within 1 eV. It has to differ in its numbers of σ, π, δ or φ electrons, or of doubly filled orbitals.", "values": [{"distance_Å": 0.4, "screening": 0.0593, "electrons": "44 σ, 52 π, 24 δ, 8 φ", "spin": 0, "S²": 0.0, "highest_filled_level_eV": -5.35, "dipole_D": 1.02, "starts_tried": 7}, {"distance_Å": 0.45, "screening": 0.0462, "electrons": "44 σ, 52 π, 24 δ, 8 φ", "spin": 0, "S²": 0.51, "highest_filled_level_eV": -4.48, "dipole_D": 2.67, "next_configuration_eV": 0.51, "starts_tried": 18}, {"distance_Å": 0.5, "screening": 0.0368, "electrons": "45 σ, 52 π, 24 δ, 7 φ", "spin": 2, "S²": 2.0, "highest_filled_level_eV": -4.58, "dipole_D": 3.28, "starts_tried": 14}, {"distance_Å": 0.6, "screening": 0.0243, "electrons": "46 σ, 52 π, 24 δ, 6 φ", "spin": 0, "S²": 1.0, "highest_filled_level_eV": -3.57, "dipole_D": -1.6, "spin_in_other_methods": {"LDA": 2, "PBE0": 2, "ωB97M-V": 2, "Hartree–Fock": 2, "MP2": 2, "CCSD(T)": 2}, "next_configuration_eV": 0.81, "starts_tried": 22}, {"distance_Å": 0.7, "screening": 0.0163, "electrons": "46 σ, 54 π, 24 δ, 4 φ", "spin": 2, "S²": 2.01, "highest_filled_level_eV": -3.27, "dipole_D": -5.88, "next_configuration_eV": 0.29, "starts_tried": 19}, {"distance_Å": 0.8, "screening": 0.0111, "electrons": "46 σ, 54 π, 24 δ, 4 φ", "spin": 2, "S²": 2.01, "highest_filled_level_eV": -3.83, "dipole_D": -5.37, "next_configuration_eV": 0.91, "starts_tried": 19}, {"distance_Å": 0.9, "screening": 0.00779, "electrons": "46 σ, 54 π, 24 δ, 4 φ", "spin": 2, "S²": 2.01, "highest_filled_level_eV": -4.33, "dipole_D": -4.88, "next_configuration_eV": 0.94, "starts_tried": 13}, {"distance_Å": 1.0, "screening": 0.00558, "electrons": "46 σ, 54 π, 24 δ, 4 φ", "spin": 2, "S²": 2.01, "highest_filled_level_eV": -4.42, "dipole_D": -3.78, "next_configuration_eV": 0.9, "starts_tried": 12}, {"distance_Å": 1.1, "screening": 0.00403, "electrons": "46 σ, 54 π, 24 δ, 4 φ", "spin": 2, "S²": 2.02, "highest_filled_level_eV": -4.37, "dipole_D": -2.58, "next_configuration_eV": 0.86, "starts_tried": 13}, {"distance_Å": 1.2, "screening": 0.00294, "electrons": "46 σ, 54 π, 24 δ, 4 φ", "spin": 2, "S²": 2.02, "highest_filled_level_eV": -4.38, "dipole_D": -1.78, "next_configuration_eV": 0.82, "starts_tried": 24}, {"distance_Å": 1.3, "screening": 0.00218, "electrons": "47 σ, 53 π, 24 δ, 4 φ", "spin": 2, "S²": 2.01, "highest_filled_level_eV": -4.01, "dipole_D": -1.31, "spin_in_other_methods": {"LDA": 0, "Hartree–Fock": 4, "MP2": 0, "CCSD(T)": 0}, "next_configuration_eV": 0.15, "starts_tried": 22}, {"distance_Å": 1.4, "screening": 0.0016, "electrons": "48 σ, 52 π, 24 δ, 4 φ", "spin": 0, "S²": 0.0, "highest_filled_level_eV": -3.71, "dipole_D": -0.7, "spin_in_other_methods": {"Hartree–Fock": 4}, "next_configuration_eV": 0.01, "starts_tried": 21}, {"distance_Å": 1.5, "screening": 0.00117, "electrons": "48 σ, 54 π, 22 δ, 4 φ", "spin": 4, "S²": 6.02, "highest_filled_level_eV": -4.35, "dipole_D": -0.07, "next_configuration_eV": 0.25, "starts_tried": 21}, {"distance_Å": 1.6, "screening": 0.000846, "electrons": "48 σ, 54 π, 22 δ, 4 φ", "spin": 4, "S²": 6.03, "highest_filled_level_eV": -4.29, "dipole_D": -0.06, "next_configuration_eV": 0.72, "starts_tried": 23}, {"distance_Å": 1.8, "screening": 0.000441, "electrons": "48 σ, 54 π, 22 δ, 4 φ", "spin": 4, "S²": 6.04, "highest_filled_level_eV": -4.1, "dipole_D": -0.38, "starts_tried": 17}, {"distance_Å": 2.0, "screening": 0.00023, "electrons": "48 σ, 54 π, 22 δ, 4 φ", "spin": 4, "S²": 6.04, "highest_filled_level_eV": -3.76, "dipole_D": -1.04, "spin_in_other_methods": {"Hartree–Fock": 6}, "next_configuration_eV": 0.55, "starts_tried": 17}, {"distance_Å": 2.2, "screening": 0.000125, "electrons": "48 σ, 54 π, 22 δ, 4 φ", "spin": 6, "S²": 12.01, "highest_filled_level_eV": -3.14, "dipole_D": -3.5, "spin_in_other_methods": {"LDA": 4, "PBE0": 4, "ωB97M-V": 4, "CCSD(T)": 4}, "next_configuration_eV": 0.03, "starts_tried": 18}, {"distance_Å": 2.4, "screening": 6.06e-05, "electrons": "48 σ, 54 π, 22 δ, 4 φ", "spin": 6, "S²": 12.01, "highest_filled_level_eV": -3.34, "dipole_D": -3.13, "spin_in_other_methods": {"LDA": 4, "ωB97M-V": 4, "CCSD(T)": 4}, "next_configuration_eV": 0.44, "starts_tried": 17}, {"distance_Å": 2.6, "screening": 2.8e-05, "electrons": "48 σ, 54 π, 22 δ, 4 φ", "spin": 6, "S²": 12.01, "highest_filled_level_eV": -3.53, "dipole_D": -2.68, "next_configuration_eV": 0.67, "starts_tried": 17}, {"distance_Å": 2.8, "screening": 1.18e-05, "electrons": "48 σ, 54 π, 22 δ, 4 φ", "spin": 6, "S²": 12.01, "highest_filled_level_eV": -3.71, "dipole_D": -2.21, "next_configuration_eV": 0.78, "starts_tried": 17}, {"distance_Å": 3.0, "screening": 3.73e-06, "electrons": "48 σ, 54 π, 22 δ, 4 φ", "spin": 6, "S²": 12.01, "highest_filled_level_eV": -3.86, "dipole_D": -1.75, "next_configuration_eV": 0.8, "starts_tried": 17}, {"distance_Å": 3.25, "screening": -8.13e-07, "electrons": "48 σ, 54 π, 22 δ, 4 φ", "spin": 6, "S²": 12.01, "highest_filled_level_eV": -4.01, "dipole_D": -1.24, "next_configuration_eV": 0.78, "starts_tried": 17}]}, "convergence_with_the_basis": [{"distance_Å": 0.6, "r²SCAN_eV": {"double_zeta": 2365.0, "triple_zeta": 2329.7, "quadruple_zeta": 2318.3}, "triple_over_quadruple_in_%": 0.5}, {"distance_Å": 1.0, "r²SCAN_eV": {"double_zeta": 327.8, "triple_zeta": 321.1, "quadruple_zeta": 318.5}, "triple_over_quadruple_in_%": 0.8}, {"distance_Å": 1.6, "r²SCAN_eV": {"double_zeta": 30.99, "triple_zeta": 30.44, "quadruple_zeta": 30.16}, "triple_over_quadruple_in_%": 0.9}, {"distance_Å": 2.2, "r²SCAN_eV": {"double_zeta": 3.291, "triple_zeta": 3.268, "quadruple_zeta": 3.241}, "triple_over_quadruple_in_%": 0.8}], "against_VASP": {"about": "How close VASP's PAW files can come. These are other runs than those above: r²SCAN without spin and with Fermi smearing of 0.3 eV, for the pair and its atoms, so that both codes treat spin and occupations alike. The values are free energies. VASP had its PBE-made files, a cubic box of 11 Å and the stated cutoff. Its error is against PySCF with all electrons, and includes those of its frozen cores, its overlapping spheres, its cutoff and its box, and that of PySCF's basis. The box's reached 3.5% in tests with Cs, at 3 eV. VASP's error is given as a percentage only where the all-electron repulsion is over 3 eV. A null is a run that didn't converge or finish, as VASP's may not where its spheres overlap far.", "values": [{"distance_Å": 1.1, "all_electrons_eV": 208.2, "VASP_eV": {"Xe and W at 400 eV": 144.3, "Xe and W_sv at 400 eV": 228.3, "Xe_sv_GW and W_sv_GW at 900 eV": 223.4}, "error_in_%": {"Xe and W at 400 eV": -30.7, "Xe and W_sv at 400 eV": 9.6, "Xe_sv_GW and W_sv_GW at 900 eV": 7.3}}, {"distance_Å": 1.2, "all_electrons_eV": 138.5, "VASP_eV": {"Xe and W at 400 eV": 108.2, "Xe and W_sv at 400 eV": 158.3, "Xe_sv_GW and W_sv_GW at 900 eV": 146.4}, "error_in_%": {"Xe and W at 400 eV": -21.9, "Xe and W_sv at 400 eV": 14.3, "Xe_sv_GW and W_sv_GW at 900 eV": 5.7}}, {"distance_Å": 1.3, "all_electrons_eV": 93.57, "VASP_eV": {"Xe and W at 400 eV": 80.17, "Xe and W_sv at 400 eV": 108.8, "Xe_sv_GW and W_sv_GW at 900 eV": 97.33}, "error_in_%": {"Xe and W at 400 eV": -14.3, "Xe and W_sv at 400 eV": 16.3, "Xe_sv_GW and W_sv_GW at 900 eV": 4.0}}, {"distance_Å": 1.4, "all_electrons_eV": 62.91, "VASP_eV": {"Xe and W at 400 eV": 58.73, "Xe and W_sv at 400 eV": 74.16, "Xe_sv_GW and W_sv_GW at 900 eV": 64.91}, "error_in_%": {"Xe and W at 400 eV": -6.6, "Xe and W_sv at 400 eV": 17.9, "Xe_sv_GW and W_sv_GW at 900 eV": 3.2}}, {"distance_Å": 1.5, "all_electrons_eV": 42.25, "VASP_eV": {"Xe and W at 400 eV": 42.34, "Xe and W_sv at 400 eV": 50.11, "Xe_sv_GW and W_sv_GW at 900 eV": 43.31}, "error_in_%": {"Xe and W at 400 eV": 0.2, "Xe and W_sv at 400 eV": 18.6, "Xe_sv_GW and W_sv_GW at 900 eV": 2.5}}, {"distance_Å": 1.6, "all_electrons_eV": 28.3, "VASP_eV": {"Xe and W at 400 eV": 29.89, "Xe and W_sv at 400 eV": 33.49, "Xe_sv_GW and W_sv_GW at 900 eV": 28.82}, "error_in_%": {"Xe and W at 400 eV": 5.6, "Xe and W_sv at 400 eV": 18.3, "Xe_sv_GW and W_sv_GW at 900 eV": 1.8}}, {"distance_Å": 1.8, "all_electrons_eV": 12.4, "VASP_eV": {"Xe and W at 400 eV": 13.89, "Xe and W_sv at 400 eV": 14.47, "Xe_sv_GW and W_sv_GW at 900 eV": 12.5}, "error_in_%": {"Xe and W at 400 eV": 12.0, "Xe and W_sv at 400 eV": 16.7, "Xe_sv_GW and W_sv_GW at 900 eV": 0.8}}, {"distance_Å": 2.0, "all_electrons_eV": 5.132, "VASP_eV": {"Xe and W at 400 eV": 5.895, "Xe and W_sv at 400 eV": 6.016, "Xe_sv_GW and W_sv_GW at 900 eV": 5.13}, "error_in_%": {"Xe and W at 400 eV": 14.9, "Xe and W_sv at 400 eV": 17.2, "Xe_sv_GW and W_sv_GW at 900 eV": 0.0}}, {"distance_Å": 2.2, "all_electrons_eV": 1.94, "VASP_eV": {"Xe and W at 400 eV": 2.298, "Xe and W_sv at 400 eV": 2.361, "Xe_sv_GW and W_sv_GW at 900 eV": 1.921}}, {"distance_Å": 2.4, "all_electrons_eV": 0.643, "VASP_eV": {"Xe and W at 400 eV": 0.809, "Xe and W_sv at 400 eV": 0.856, "Xe_sv_GW and W_sv_GW at 900 eV": 0.626}}]}, "notes_on_the_results": {"doubts": ["At 2.2 Å a coupled-cluster amplitude is over 0.25, so one determinant describes the pair poorly, and MP2 and CCSD(T) are less sure there."]}, "run_times": ["a free atom's levels in PySCF, in r²SCAN and then Hartree–Fock, to choose its frozen core, 2 runs (1 atoms): 4 to 18 s each on 16 vCPUs (AMD EPYC).", "all-electron runs of a free atom in PySCF: a search of its configurations in r²SCAN, and then LDA, PBE0, ωB97M-V, Hartree–Fock, MP2 and CCSD(T), 2 runs (1 atoms): 33 to 309 s each on 16 vCPUs (AMD EPYC).", "all-electron runs of the pair at each distance in PySCF: a search of its configurations in r²SCAN, and then LDA, PBE0, ωB97M-V, Hartree–Fock, MP2 and CCSD(T) (2 atoms): 12,943 s on 32 vCPUs (AMD EPYC).", "a search of the pair's configurations, in all-electron Hartree–Fock in PySCF (2 atoms): 3,604 s on 32 vCPUs (Intel Xeon).", "all-electron runs of a free atom in PySCF, from each high-spin filling of its s and d orbitals: r²SCAN, LDA, PBE0, ωB97M-V, Hartree–Fock, MP2 and CCSD(T) (1 atoms): 292 s on 16 vCPUs (Intel Xeon).", "all-electron r²SCAN single points without spin in PySCF, of the pair and its atoms (2 atoms): 358 s on 16 vCPUs (AMD EPYC)."]}